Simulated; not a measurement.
{"formula": "Ba2Ti3S8", "space_group": "C2/m", "property": "refractive index and optical absorption", "method": {"name": "r²SCAN+rVV10 by independent particles, moved to HSE06's gap, without excitons, local fields, phonons or spin–orbit coupling", "program": "dft", "known_error": "In our tests on 54 crystals with direct gaps over 1.2 eV, it missed the refractive index measured below the gap by 3% on average, while Abbe numbers were about a quarter too high, and absorption near the edge was often only half the measured."}, "notes": ["The onsets share the error of HSE06's gap. In our tests on 150 semiconductors to which it gave 1 to 4 eV, HSE06 missed the measured gap by 0.3 eV on average, and was up to about 1 eV too narrow in ionic ones."], "caution": "The crystal's structure or ground state is in some doubt; see the notes after the results.", "values": {"refractive_index_at_long_wavelengths": 2.83, "electronic_permittivity": 8.03, "refractive_index_at_589_nm": 3.52, "refractive_index_at_589_nm_by_polarisation": {"at 4° from a": 3.04, "along b": 3.53, "nearly perpendicular to the ab plane": 3.95}, "birefringence_at_long_wavelengths": 0.304, "birefringence_at_589_nm": 0.911, "abbe_number": null, "onset_of_direct_absorption_at_1_per_μm_eV": 1.62, "onset_above_band_gap_eV": 0.03, "onset_of_direct_absorption_at_10_per_μm_eV": 1.99, "direct_absorption_at_589_nm_per_μm": 9.0, "efficiency_of_an_ideal_solar_cell_0.5_μm_thick_by_direct_absorption_percent": 29.3}, "structure": {"cell": {"a": 14.73, "b": 7.216, "c": 6.308, "beta": 107.39}, "sites": [["Ba", "4i", 0.2593, 0, 0.8192], ["Ti", "2a", 0, 0, 0], ["Ti", "4h", 0, 0.2615, 0.5], ["S", "4i", 0.0949, 0, 0.3891], ["S", "4i", 0.3947, 0, 0.533], ["S", "8j", 0.0928, 0.2353, 0.888]], "relaxed_in": "r²SCAN+rVV10", "starting_structure": "a calculated one from the Alexandria database"}, "ground_state": {"method": "r²SCAN+rVV10", "program": "dft", "energy_above_hull_meV_per_atom": 104, "magnetic_order": "none"}, "notes_on_the_results": {"notes": ["Every transition is moved up by 0.66 eV, which makes the least direct gap 1.59 eV, as in HSE06. That is also its band gap, to within 0.02 eV.", "The transition across r²SCAN+rVV10's least direct gap, at Γ, is weak: its Kane energy 2|p|²/m is 0.16 eV, as a mean over polarisations. The first transition at that point whose mean Kane energy is 1 eV or more lies 0.65 eV higher.", "Some polarisation reaches 1 per μm at 1.59 eV, and at 1.94 eV all of them do, a spread of 0.35 eV. The first polarisation lies along b and the last at 29° from a, 90° apart.", "Up to 9 eV, the mean ε₂, smoothed by 0.1 eV, has peaks of 9.1 at 2.9 eV, 8.1 at 4.6 eV and 5.7 at 7.5 eV.", "Light of 589 nm lies above the direct gap, so the index there is the real part of a complex one, which we haven't tested and which can change fast with the wavelength. The mean index doesn't rise from 656 nm to 486, where it is 3.51 and 3.09, so it has no Abbe number.", "Sunlight (AM1.5G) offers 26.0 mA/cm² above the band gap of 1.58 eV, of which a film 500 nm thick on a mirror, with no reflection at its front, absorbs 24.7. With only the radiative loss of a perfect absorber with that gap, a film's efficiency would be 29.3%.", "The remaining notes are on the crystal's structure and ground state.", "At its size, the gap in r²SCAN+rVV10 is typically 20 to 40% too narrow, by our tests, and can be under half the real one."]}, "run_times": {"this_property": ["HSE06 single point with band energies (13 atoms, 48 k-points, bands at 5 k-points): 24 s on 16 vCPUs (AMD EPYC).", "r²SCAN+rVV10 single point with independent-particle optics (13 atoms, 120 k-points, 60-point k-mesh for the optics, 136 bands, k·p interpolation between the k-points): 36 s on 16 vCPUs (AMD EPYC).", "r²SCAN+rVV10 single point with independent-particle optics (13 atoms, 120 k-points, 1 k-point for the optics, 45 empty bands): 13 s on 16 vCPUs (AMD EPYC).", "Together these used 19 vCPU-minutes."]}}